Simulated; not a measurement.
{"formula": "Na2Cu2MnTe4", "space_group": "C2/m", "property": "plasma frequency and Fermi velocity", "method": {"name": "r²SCAN", "program": "The DFT code and BoltzTraP2 26.3.1", "known_error": "In our tests on 28 metals, its plasma frequencies missed the measured ones by 13% in the median and were mostly too high, most of all in the magnets Fe and FeSn, at 1.7 and 2.6 times the measured."}, "notes": ["BoltzTraP2 interpolated the bands from 2017 irreducible k-points. The sums over the Fermi surface are at 300 K, without spin–orbit coupling. The plasma frequency is Drude's, unscreened. All electrons are taken to have one mean free path λ, which isn't calculated. Correlations that make electrons heavier are left out.", "These are the figures of the magnetic order that is given, and can change much with that order.", "The remaining notes are on the crystal's structure and ground state.", "r²SCAN can give a metal moments that are too large, or that the real one lacks, and can choose the wrong order."], "structure": {"cell": {"a": 15.693, "b": 4.036, "c": 7.701, "beta": 113.24}, "sites": [["Na", "4i", 0.1305, 0, 0.5653], ["Cu", "4i", 0.3062, 0, 0.014], ["Mn", "2a", 0, 0, 0], ["Te", "4i", 0.2022, 0, 0.206], ["Te", "4i", 0.4838, 0, 0.2371]], "relaxed_in": "r²SCAN", "starting_structure": "a calculated one from the Alexandria database"}, "values": {"plasma_frequency_eV": 2.33, "rms_fermi_velocity_1e5_m_per_s": 3.41, "resistivity_times_mean_free_path_1e-16_ohm_m2": 34.3, "lowest_plasma_frequency_eV": 1.57, "highest_plasma_frequency_eV": 3.04, "resistivity_times_mean_free_path_along_best_axis_1e-16_ohm_m2": 23.0, "resistivity_times_mean_free_path_along_worst_axis_1e-16_ohm_m2": 64.8, "spin_polarisation_of_current_percent": 35}, "ground_state": {"method": "r²SCAN", "program": "dft", "energy_above_hull_meV_per_atom": 33, "magnetic_order": "ferromagnetic"}, "notes_on_the_results": {"notes": ["The plasma frequency is 3.04 eV along b, 2.15 at 7° from [10−1] and 1.57 at 28° from the normal to the ab plane, with a root mean square of 2.33.", "The resistivity times λ is 23.0 × 10⁻¹⁶ Ω m² along b, 35.0 at 19° from a and 64.8 at 19° from the normal to the ab plane, with a harmonic mean of 34.3.", "The mean plasma frequency is 1.91 eV for the majority spin and 1.33 eV for the minority spin, which add in squares. In these sums the two spins have 0.31 and 0.14 states per eV and atom, with root-mean-square velocities of 3.35 and 3.54 × 10⁵ m/s. With one relaxation time, the current's spin polarisation is 35%, in favour of the majority spin."]}, "run_times": {"this_property": ["r²SCAN single point with band energies, 10 runs (9 atoms, 480 k-points, spin-polarised): from 24 s (bands at 385 k-points) to 95 s (bands at 320 k-points) on 16 vCPUs, summing to 9.7 min.", "BoltzTraP2, band interpolation and Boltzmann transport, 4 runs (9 atoms, 10 bands): from 5 s (112 irreducible k-points) to 18 s (2,017 irreducible k-points) on 4 vCPUs (AMD EPYC), summing to 34 s.", "Together these used 2.6 vCPU-hours."]}}